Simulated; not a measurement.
{"series": "A molecule breaks one of a surface atom's bonds (the etchant: HF; the surface: α-quartz SiO₂(10-10) with 7.6 vicinal silanols per nm²; the site: 1; the bond: to *O (a back bond); the atom's end groups: F₂; the atom's bonds to the solid: 2; the earlier steps: 1 × HF)", "what_changes": "the proton's relay", "about": "These values are gathered from the members' own records, and the series may have further members that aren't given here. A pair of members is compared in the methods that have both. The methods disagree on it if two put it in opposite orders, each by more than any stated margin, and it's otherwise too close to tell if one is within that margin. Signs are counted likewise. A percentage is null where the mean size is within the margin. Agreement between methods doesn't show that they're right.", "quantities": [{"quantity": "the barrier from the lowest earlier minimum on the surface to the saddle, in eV"}, {"quantity": "the largest rise on the whole way from the reactants to the products, any desorption included, in eV"}, {"quantity": "the saddle's energy from the gas, in eV"}, {"quantity": "the adsorption energy, in eV", "methods_and_checks": ["Plane-wave PAW DFT on slabs in VASP 6.6.1, with no zero-point terms. A learned potential proposed the structures, r²SCAN+rVV10 converged them, and any other method is a single point on those. Where 17 saddles from the same search were set against experiments, mostly for small molecules on silicon and metals, r²SCAN+rVV10's energy from the gas was off by 0.38 eV on average (70% of their mean size), and too low in 16. Against seven measured activation energies of eliminations from silanes, halodisilanes and germanes in the gas, r²SCAN+rVV10 with zero-point terms was off by 0.18 eV on average (8%), and missed our mark on the changes between like reactions (0.28 eV off, or about 100% of their mean size). On those molecules ωB97M-V (7%) and CCSD(T) (5%) met our marks. The highest step of one atom's removal didn't predict the measured activation energies of eight whole etches of Si and SiO₂, and missed our mark. Three of those, all by halogens or their atoms, had a stage for which no path to a stable product was found, and the other five were off by 0.8 eV on average (about 80%). These checks, and any counts of repeated searches, are from calculations in our DFT code, another code. The quickest 26 of 28 steps that were searched afresh in both codes had the same sort of outcome, though in one a search found only a part of the path. Their r²SCAN+rVV10 barriers and other energies differed by a mean 0.018 eV (under 2%), and by at most 0.05 eV but for two reaction energies (0.13 and 0.28 eV), whose searches probably found different products. The other 2 weren't compared. RPBE has no dispersion term, so can put a state that dispersion binds, as it does a large adsorbed molecule, far too high. The methods' agreement is therefore also counted without it. A value “on a cluster” is a hybrid's on the slab, corrected to the named method on a cluster that is cut from it, and so isn't independent of that hybrid's."], "agreement": {"margin": 0.03, "all methods but CCSD(T) on a cluster and RPBE and ωB97M-V on a cluster": {"on_each_pair's_order": {"agree": 8, "disagree": 0, "too_close_to_tell": 2}}, "all methods": {"on_each_pair's_order": {"agree": 8, "disagree": 0, "too_close_to_tell": 2}}, "HSE06-D3(BJ) against r²SCAN+rVV10": {"on_each_pair's_order": {"agree": 8, "disagree": 0, "too_close_to_tell": 2}, "mean_difference": 0.078, "mean_absolute_difference_as_percent_of_the_mean_size": 6.6}, "rev-vdW-DF2 against r²SCAN+rVV10": {"on_each_pair's_order": {"agree": 8, "disagree": 0, "too_close_to_tell": 2}, "mean_difference": 0.046, "mean_absolute_difference_as_percent_of_the_mean_size": 3.9}, "CCSD(T) on a cluster against r²SCAN+rVV10": {"on_each_pair's_order": {"agree": 8, "disagree": 0, "too_close_to_tell": 2}, "mean_difference": 0.146, "mean_absolute_difference_as_percent_of_the_mean_size": 12.4}, "RPBE against r²SCAN+rVV10": {"on_each_pair's_order": {"agree": 8, "disagree": 0, "too_close_to_tell": 2}, "mean_difference": 0.48, "mean_absolute_difference_as_percent_of_the_mean_size": 40.6}, "ωB97M-V on a cluster against r²SCAN+rVV10": {"on_each_pair's_order": {"agree": 8, "disagree": 0, "too_close_to_tell": 2}, "mean_difference": 0.106, "mean_absolute_difference_as_percent_of_the_mean_size": 9.0}}}, {"quantity": "the reaction energy, in eV", "methods_and_checks": ["Plane-wave PAW DFT on slabs in VASP 6.6.1, with no zero-point terms. A learned potential proposed the structures, r²SCAN+rVV10 converged them, and any other method is a single point on those. Where 17 saddles from the same search were set against experiments, mostly for small molecules on silicon and metals, r²SCAN+rVV10's energy from the gas was off by 0.38 eV on average (70% of their mean size), and too low in 16. Against seven measured activation energies of eliminations from silanes, halodisilanes and germanes in the gas, r²SCAN+rVV10 with zero-point terms was off by 0.18 eV on average (8%), and missed our mark on the changes between like reactions (0.28 eV off, or about 100% of their mean size). On those molecules ωB97M-V (7%) and CCSD(T) (5%) met our marks. The highest step of one atom's removal didn't predict the measured activation energies of eight whole etches of Si and SiO₂, and missed our mark. Three of those, all by halogens or their atoms, had a stage for which no path to a stable product was found, and the other five were off by 0.8 eV on average (about 80%). These checks, and any counts of repeated searches, are from calculations in our DFT code, another code. The quickest 26 of 28 steps that were searched afresh in both codes had the same sort of outcome, though in one a search found only a part of the path. Their r²SCAN+rVV10 barriers and other energies differed by a mean 0.018 eV (under 2%), and by at most 0.05 eV but for two reaction energies (0.13 and 0.28 eV), whose searches probably found different products. The other 2 weren't compared. RPBE has no dispersion term, so can put a state that dispersion binds, as it does a large adsorbed molecule, far too high. The methods' agreement is therefore also counted without it. A value “on a cluster” is a hybrid's on the slab, corrected to the named method on a cluster that is cut from it, and so isn't independent of that hybrid's. A relay comes back unchanged, so it can't change this energy. Any differences here only show which forms of the surface and the product each case's search found."], "agreement": {"margin": 0.03, "all methods but RPBE": {"on_each_pair's_order": {"agree": 0, "disagree": 0, "too_close_to_tell": 10}}, "all methods": {"on_each_pair's_order": {"agree": 0, "disagree": 0, "too_close_to_tell": 10}}, "HSE06-D3(BJ) against r²SCAN+rVV10": {"on_each_pair's_order": {"agree": 0, "disagree": 0, "too_close_to_tell": 10}, "mean_difference": 0.15, "mean_absolute_difference_as_percent_of_the_mean_size": 23.8}, "rev-vdW-DF2 against r²SCAN+rVV10": {"on_each_pair's_order": {"agree": 0, "disagree": 0, "too_close_to_tell": 10}, "mean_difference": 0.07, "mean_absolute_difference_as_percent_of_the_mean_size": 11.1}, "RPBE against r²SCAN+rVV10": {"on_each_pair's_order": {"agree": 0, "disagree": 0, "too_close_to_tell": 10}, "mean_difference": 0.286, "mean_absolute_difference_as_percent_of_the_mean_size": 45.4}}}]}